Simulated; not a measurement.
{"formula": "LaAgP4O12", "space_group": "P2_1/c", "property": "electronic permittivity and Born charges", "method": {"name": "HSE06 perturbation theory, with the ions held, on the structure from r²SCAN", "program": "dft", "known_error": "In our tests of HSE06 on 19 crystals without moments, the electronic permittivity was typically 2% from the measured one, and at worst 35% too low."}, "notes": ["The indices and the reflectance, at normal incidence, hold well below the gap and above the vibrations, and the polarisability is by Clausius and Mossotti's relation. A single permittivity is a mean over directions, and the single index and the reflectance follow from the mean electronic permittivity. The principal indices are listed lowest first, and the birefringence is their spread.", "Tensors have x along a and y in the plane of a and b, and a Born tensor is that of the atom at its site's listed position, with a row for each direction of the field. An element's sites are numbered in the structure's order.", "The structure's stability wasn't tested in HSE06.", "The remaining notes are on the crystal's structure and ground state.", "r²SCAN puts Cu's and Ag's filled d levels too high, so such a compound's gap is typically 0.8 to 1.5 eV too narrow, and can close."], "structure": {"cell": {"a": 7.307, "b": 13.232, "c": 12.416, "beta": 125.55}, "sites": [["Ag", "4e", 0.0675, 0.2241, 0.068], ["La", "4e", 0.4619, 0.2155, 0.9758], ["P", "4e", 0.0074, 0.5977, 0.2554], ["P", "4e", 0.119, 0.6139, 0.7367], ["P", "4e", 0.338, 0.6273, 0.1937], ["P", "4e", 0.4278, 0.0875, 0.696], ["O", "4e", 0.0808, 0.5146, 0.7931], ["O", "4e", 0.0869, 0.1411, 0.8962], ["O", "4e", 0.0964, 0.6202, 0.1671], ["O", "4e", 0.1919, 0.6017, 0.4], ["O", "4e", 0.1934, 0.1639, 0.2937], ["O", "4e", 0.2133, 0.6906, 0.8438], ["O", "4e", 0.3037, 0.579, 0.714], ["O", "4e", 0.3183, 0.7102, 0.1058], ["O", "4e", 0.3454, 0.1582, 0.5828], ["O", "4e", 0.3521, 0.5235, 0.1329], ["O", "4e", 0.3592, 0.1063, 0.7861], ["O", "4e", 0.4811, 0.1324, 0.1618]], "relaxed_in": "r²SCAN", "starting_structure": "a measured one from the Crystallography Open Database"}, "values": {"electronic_permittivity": 2.67, "refractive_index": 1.63, "principal_refractive_indices": [1.624, 1.635, 1.642], "birefringence": 0.018, "reflectance_below_the_gap": 0.058, "electronic_polarisability_Å3_per_formula_unit": 20.8, "electronic_permittivity_tensor": [[2.7, 0, 0], [0, 2.64, 0], [0, 0, 2.67]], "born_charges_e": [{"site": "Ag", "mean": 1.36, "tensor": [[1.46, 0.09, -0.07], [0.01, 1.12, -0.12], [0.01, -0.04, 1.48]]}, {"site": "La", "mean": 4.28, "tensor": [[4.28, -0.19, 0.01], [0.18, 3.63, 0.09], [0.06, 0.06, 4.91]]}, {"site": "P1", "mean": 3.72, "tensor": [[3.93, 0.25, -0.11], [-0.03, 4.13, 0.66], [0.13, -0.15, 3.09]]}, {"site": "P2", "mean": 3.81, "tensor": [[3.83, 0.1, 0.14], [0.29, 4.16, -0.45], [0.53, 0.23, 3.45]]}, {"site": "P3", "mean": 3.7, "tensor": [[3.73, 0.01, -0.12], [-0.1, 4.0, 0.48], [-0.29, -0.56, 3.38]]}, {"site": "P4", "mean": 3.68, "tensor": [[3.76, 0.25, 0.41], [0.02, 4.11, 0.22], [-0.35, -0.43, 3.18]]}, {"site": "O1", "mean": -1.88, "tensor": [[-1.29, -0.94, 0.02], [-0.81, -3.37, 0.02], [-0.04, 0.05, -0.97]]}, {"site": "O2", "mean": -1.71, "tensor": [[-1.73, -0.23, -0.52], [-0.27, -1.32, -0.64], [-0.55, -0.43, -2.08]]}, {"site": "O3", "mean": -1.79, "tensor": [[-3.16, -0.32, 0.45], [-0.2, -1.0, -0.01], [0.4, 0.17, -1.2]]}, {"site": "O4", "mean": -1.59, "tensor": [[-1.47, -0.14, -0.31], [-0.16, -1.38, -0.56], [-0.41, -0.3, -1.94]]}, {"site": "O5", "mean": -1.7, "tensor": [[-1.74, -0.6, -0.38], [-0.61, -1.7, -0.33], [-0.34, -0.48, -1.67]]}, {"site": "O6", "mean": -1.68, "tensor": [[-1.26, -0.05, -0.17], [-0.1, -1.78, -0.72], [-0.24, -0.8, -1.99]]}, {"site": "O7", "mean": -1.77, "tensor": [[-3.12, 0.3, -0.58], [0.22, -1.1, 0.02], [-0.44, -0.11, -1.1]]}, {"site": "O8", "mean": -1.7, "tensor": [[-1.7, -0.43, 0.33], [-0.38, -1.7, 0.56], [0.36, 0.76, -1.71]]}, {"site": "O9", "mean": -1.64, "tensor": [[-1.42, -0.14, 0.12], [-0.16, -1.78, 0.69], [0.27, 0.74, -1.71]]}, {"site": "O10", "mean": -1.8, "tensor": [[-1.08, 0.7, 0.07], [0.46, -3.28, 0], [0.14, 0.04, -1.04]]}, {"site": "O11", "mean": -1.66, "tensor": [[-1.69, 0.26, 0.68], [0.35, -1.48, -0.55], [0.65, -0.36, -1.82]]}, {"site": "O12", "mean": -1.62, "tensor": [[-1.31, -0.02, 0.01], [-0.05, -1.27, 0.64], [0.13, 0.27, -2.28]]}]}, "ground_state": {"method": "r²SCAN", "program": "dft", "energy_above_hull_meV_per_atom": 0, "magnetic_order": "none"}, "run_times": {"this_property": ["HSE06 single point (72 atoms, 4 k-points): 65 s on 16 vCPUs (Intel Xeon).", "HSE06 DFPT permittivity and Born charges with their ground state (72 atoms, 4 k-points, further k-points of its own for the field's response): 4.9 min on 32 vCPUs (Intel Xeon).", "Together these used 2.9 vCPU-hours."]}}